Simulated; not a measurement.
{"formula": "Sc5Ru4Rh", "space_group": "P4/mmm", "property": "optical response and colour of a metal", "method": {"name": "r²SCAN", "program": "dft", "known_error": "In our tests on 21 metals, its reflectance near 633 nm missed the measured one by 4 percentage points in the median, but by 19 to 28 in copper, TiN and AuAl₂, and in an earlier test by 38 in VN."}, "notes": ["The spectrum is that of independent particles, without local fields or spin–orbit coupling. The free electrons' damping isn't calculated, but taken as 0.1 eV. The transitions between bands are smeared by 0.1 eV, and their lifetimes, which would smooth peaks and dips, are left out.", "A reflectance is a flat surface's at normal incidence, and the colour is that of its mirror reflection in daylight. They and ε are means over polarisations. The film is free-standing and has that mean ε, and the sunlight is AM1.5G. The sphere is far smaller than the wavelength, and a value for a range is a mean over photon energy. The dip is the lowest clear local minimum from 390 to 750 nm, and its place is only rough.", "The lowest plasmon is taken as the first energy at which ε₁ rises through zero with an ε₂ under 2, or under 5 if that zero is sharp. The strongest peak of energy loss can lie far higher. Over 8 eV ε₁ often grazes zero, so the plasmon can be many eV wide, and another zero could have counted. Its energy hasn't been tested against measurement."], "values": {"unscreened_plasma_energy_of_free_electrons_eV": 6.42, "least_unscreened_plasma_energy_over_polarisations_eV": 5.87, "polarisation_of_plasmon_and_onset": "across c", "lowest_plasmon_eV": 11.21, "interband_onset_eV": null, "reflectance_percent": {"450 nm": 38, "550 nm": 41, "633 nm": 34, "650 nm": 33}, "permittivity_at_633_nm": {"ε1": 3.6, "ε2": 8.7}, "dip_in_reflectance": {"wavelength_nm": 650, "reflectance_percent": 33}, "interband_ε2": {"0.5 eV": 42, "0.75 eV": 16, "1 eV": 8.2, "1.25 eV": 6.2, "1.5 eV": 5.3, "2 eV": 8.7, "3 eV": 12, "5 eV": 12}, "colour_CIELAB": {"L*": 69, "a*": -6, "b*": 1, "C*": 6}, "sunlight_absorbed_by_an_opaque_piece_percent": 40, "daylight_through_a_10_nm_film_percent": 36, "width_of_hyperbolic_range_eV": 0.0, "absorption_of_a_small_sphere_in_water_um2_per_um3": {"400 to 700 nm": 15, "700 to 1350 nm": 10}, "mean_interband_ε2_from_800_to_2500_nm": 12}, "structure": {"cell": {"a": 3.195, "c": 15.985}, "sites": [["Sc", "1a", 0, 0, 0], ["Sc", "2g", 0, 0, 0.1992], ["Sc", "2g", 0, 0, 0.3974], ["Ru", "2h", 0.5, 0.5, 0.1002], ["Ru", "2h", 0.5, 0.5, 0.3008], ["Rh", "1d", 0.5, 0.5, 0.5]], "relaxed_in": "r²SCAN", "starting_structure": "a calculated one from the Alexandria database"}, "ground_state": {"method": "r²SCAN", "program": "dft", "energy_above_hull_meV_per_atom": 3, "magnetic_order": "none"}, "notes_on_the_results": {"notes": ["The free electrons' plasma energy is 6.42 eV (6.7 across c and 5.9 along c). The plasmon is given for light polarised across c, where the crystal conducts best. That polarisation's ε₁ first rises through zero at 1.83 eV, but with an ε₂ of 6.5 that is too damped to count as a plasmon. The lowest zero that is sharp, or has little loss, is the plasmon at 11.21 eV.", "Up to 8 eV, the mean ε₂ of the transitions between bands has a local peak of 20 at 4.4 eV. For light polarised across c, the ε₂ of the transitions between bands is already over 1 at 0.3 eV, the lowest energy that is looked at, so no onset is given. A clear window, in which it stays under 1 just above the plasmon, is looked for only where the plasmon lies under 5 eV.", "At 633 nm, depending on the polarisation, it reflects 32% across c and 38% along c, a contrast of 6 points.", "Between 0.5 and 5 eV, a small sphere of it in water absorbs with its most prominent peak at 1.67 eV, where its cross-section for each volume is 28 μm² per μm³ and ε is −1.7 + 5.5i for the polarisation that absorbs most. By 5 eV that cross-section has risen further, to 40. The sphere's plasmon needs ε₁ near −3.5 and a small ε₂.", "From 1.72 eV to 1.82 eV, ε₁ is negative for one polarisation and positive for another, and that is the widest of several such stretches. But to count as hyperbolic it has to be larger in size than ε₂ in both, and no such range is 0.05 eV wide. Within that stretch it comes nearest at 1.77 eV, where ε is −1.6 + 6.3i across c and 1.6 + 7.2i along c."]}, "run_times": {"this_property": ["r²SCAN single point with independent-particle optics (10 atoms, 392 k-points, 100 empty bands, k·p interpolation between the k-points): 30 min on 4 vCPUs (AMD EPYC)."]}}